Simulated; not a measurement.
{"formula": "Rb2GdYS4", "space_group": "P-3m1", "property": "magnetic ordering temperature, exchange couplings and magnons", "method": {"name": "r²SCAN+rVV10 fit to collinear orders' energies, with a classical Monte Carlo", "program": "The DFT code and UppASD 6.0.2", "known_error": "Our tests had too few crystals with such spins to give its error."}, "notes": ["These values belong to the calculated collinear order, which may well not be the real one, and another order would have others.", "The couplings are from the energies of collinear orders, with the relaxed crystal held. 14 runs were made, in cells of up to 32 atoms. The k-meshes have 12 to 36 points.", "The model leaves out anisotropy, which can hold a collinear order against a small gain.", "The Curie–Weiss temperature is much rougher than an ordering temperature, and can have the wrong sign where couplings compete.", "A coupling's neighbours are the number of such pairs that an atom of its first site has, on average.", "With the same couplings, quantum spins S would have mean-field and Curie–Weiss temperatures (S + 1)/S times as large as these classical ones.", "The model leaves out the spins' dipolar energy, which matters where they order at a few kelvin.", "The remaining notes are on the crystal's structure and ground state.", "The gap in r²SCAN+rVV10 is typically 20 to 30% too narrow, by our tests.", "r²SCAN+rVV10 can choose the wrong magnetic order, or give one to a crystal that really has none."], "caution": "Some of these results are doubtful; see the notes after them.", "structure": {"cell": {"a": 4.063, "c": 15.239}, "sites": [["Rb", "2d", "1/3", "2/3", 0.2509], ["Gd", "1a", 0, 0, 0], ["Y", "1b", 0, 0, 0.5], ["S", "2d", "1/3", "2/3", 0.5965], ["S", "2d", "1/3", "2/3", 0.9016]], "relaxed_in": "r²SCAN+rVV10", "starting_structure": "a calculated one from the Open Quantum Materials Database"}, "values": {"neel_temperature_K": null, "mean_field_temperature_K": null, "curie_weiss_temperature_K": -11, "model_keeps_the_order": false, "magnon_bandwidth_meV": null, "mean_spins_with_what_they_induce_μB": {"Gd": 7.0}, "chief_couplings": [{"pair": "Gd–Gd", "distance_Å": 4.06, "neighbours": 6, "spins": "67% opposed", "J_meV": -0.48}]}, "ground_state": {"method": "r²SCAN+rVV10", "program": "dft", "energy_above_hull_meV_per_atom": 1, "magnetic_order": "antiferromagnetic"}, "notes_on_the_results": {"notes": ["They are fitted to E = −Σ J e·e over pairs of unit vectors, so a positive J favours parallel spins. There are 4 couplings, out to 15.2 Å, which take in those of longer bonds. Of the couplings, 3 are too small to tell from none, and taken as none. The fit misses the energies by 0.03 meV per spin, where those energies span 2.0 meV per spin. So large a misfit could hide weak couplings that matter, so the results are rough.", "All of one atom's couplings add up to: Gd +0.96 meV. In such a sum each counts as positive where it favours this order. In the model, parallel spins lie 1.9 meV per spin above this order, with the structure held.", "Cooled in UppASD, the model ends in a spiral or canted state, 0.24 meV per spin below this order. That gain is 33.3% of the cooled state's energy. In that state the Gd–Gd pairs at 4.06 Å that are parallel in this order have a mean cosine of −0.50, and the Gd–Gd pairs at 4.06 Å that are opposed in this order have a mean cosine of −0.50.", "In a classical Monte Carlo (UppASD) the cooled state orders at 1.7 K, against 5.6 K in mean field. Since that state isn't the collinear order that was calculated, neither of its temperatures is given as a value. In one direction its order has next to no stiffness, since its layers or chains are hardly coupled or since couplings cancel, and a lone layer or chain of such spins never quite orders. So the Monte Carlo's figure is only an estimate: the temperature at which the order spreads across the finite sample that was simulated, or across one of its layers. Whether and where the real crystal orders would depend on its anisotropy and on quantum fluctuations, which are left out."]}, "run_times": {"this_property": ["r²SCAN+rVV10 single point, 12 runs (spin-polarised): from 12 s (16 atoms, 36 k-points) to 40 s (32 atoms, 12 k-points) on 16 vCPUs (Intel Xeon), summing to 4.6 min.", "r²SCAN+rVV10 single point, 2 runs (16 atoms, 36 k-points, spin-polarised): 30 to 35 s each on 4 vCPUs (Intel Xeon).", "UppASD, classical Heisenberg Monte Carlo temperature scan with the model's ground state (2 spins and 6 couplings per cell, supercells of some thousands of spins): 76 s on 16 vCPUs (AMD EPYC).", "Together these used 99 vCPU-minutes."]}}